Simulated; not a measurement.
{"formula": "La2Cu4InGe3", "space_group": "P-4m2", "property": "electric field gradients and quadrupole couplings", "method": {"name": "r²SCAN", "program": "dft", "known_error": "In our tests on 74 crystals, 83 quadrupole couplings of various elements lay typically 10% from the measured ones, and within 25% four times in five, though small ones can be far off."}, "notes": ["The gradients are for atoms at rest. Vzz is the tensor's principal value of largest size. A coupling is the size of eQVzz/h, for the isotope's tabulated quadrupole moment Q (Stone, IAEA, INDC(NDS)-0833, 2021). A site's number counts its element's sites in the structure's order.", "Spin–orbit coupling is left out, which can move the gradients at and beside In. In our tests it moved some heavy elements' by next to nothing, and Bi's in Bi₂Se₃ by over half."], "caution": "Some of these results are doubtful; see the notes after them.", "values": {"sites": {"La": {"Vzz_1e21_V_per_m2": 6.3, "asymmetry": 0.64, "isotope": "139La", "quadrupole_coupling_size_MHz": 31.4, "highest_NQR_line_MHz": 6.43}, "Cu1": {"Vzz_1e21_V_per_m2": -0.82, "asymmetry": 0.0, "Vzz_axis": "along c", "isotope": "63Cu", "quadrupole_coupling_size_MHz": 4.37, "highest_NQR_line_MHz": 2.18}, "Cu2": {"Vzz_1e21_V_per_m2": -0.79, "asymmetry": 0.0, "Vzz_axis": "along c", "isotope": "63Cu", "quadrupole_coupling_size_MHz": 4.18, "highest_NQR_line_MHz": 2.09}, "Cu3": {"Vzz_1e21_V_per_m2": -1.29, "asymmetry": 0.43, "Vzz_axis": "along c (towards a neighbouring Ge)", "isotope": "63Cu", "quadrupole_coupling_size_MHz": 6.88, "highest_NQR_line_MHz": 3.54}, "In": {"Vzz_1e21_V_per_m2": -15.5, "asymmetry": 0.0, "isotope": "115In", "quadrupole_coupling_size_MHz": 290, "highest_NQR_line_MHz": 48.4}, "Ge1": {"Vzz_1e21_V_per_m2": -9.61, "asymmetry": 0.0, "isotope": "73Ge", "quadrupole_coupling_size_MHz": 45.5, "highest_NQR_line_MHz": 7.59}, "Ge2": {"Vzz_1e21_V_per_m2": 2.03, "asymmetry": 0.08, "isotope": "73Ge", "quadrupole_coupling_size_MHz": 9.63, "highest_NQR_line_MHz": 1.6}}}, "structure": {"cell": {"a": 4.258, "c": 10.384}, "sites": [["La", "2g", 0, 0.5, 0.2343], ["Cu", "1a", 0, 0, 0], ["Cu", "1b", 0.5, 0.5, 0], ["Cu", "2g", 0, 0.5, 0.6432], ["In", "1c", 0.5, 0.5, 0.5], ["Ge", "1d", 0, 0, 0.5], ["Ge", "2g", 0, 0.5, 0.8757]], "relaxed_in": "r²SCAN", "starting_structure": "a calculated one from the Alexandria database"}, "ground_state": {"method": "r²SCAN", "program": "dft", "energy_above_hull_meV_per_atom": 19, "magnetic_order": "none"}, "notes_on_the_results": {"notes": ["By Löwdin's projections, Cu1's d orbitals hold 9.69 electrons, and dxy + dx²−y² − (dxz + dyz)/2 − dz² is +0.02, with z along the axis of Vzz; Cu2's d orbitals hold 9.69 electrons, and dxy + dx²−y² − (dxz + dyz)/2 − dz² is +0.01, with z along the axis of Vzz; Cu3's d orbitals hold 9.70 electrons, and dxy + dx²−y² − (dxz + dyz)/2 − dz² is 0.00, with z along the axis of Vzz. These counts move charge from anions to cations, so they compare only between sites with like neighbours, and to about 0.03 electron. A positive imbalance makes Vzz more positive, but uneven p orbitals, which aren't counted, often outweigh it.", "At La, In, Ge1 and Ge2, a coarser mesh of k-points may change the gradient by up to a quarter, or by 0.04 × 10²¹ V/m² where it is small."]}, "run_times": {"this_property": ["r²SCAN single point with electric field gradients (10 atoms, 2,250 k-points): 30 s on 16 vCPUs (AMD EPYC).", "r²SCAN single point with electric field gradients (10 atoms, 968 k-points): 2.4 min on 4 vCPUs (Intel Xeon).", "r²SCAN single point (10 atoms, 486 k-points): 2.0 min on 4 vCPUs (Intel Xeon).", "Together these used 26 vCPU-minutes."]}}